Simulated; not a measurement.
{"formula": "La2Sc2Sb2P", "space_group": "I4/mmm", "property": "plasma frequency and Fermi velocity", "method": {"name": "r²SCAN+rVV10", "program": "The DFT code and BoltzTraP2 26.3.1", "known_error": "In our tests on 28 metals, its plasma frequencies missed the measured ones by 13% in the median and were mostly too high, most of all in the magnets Fe and FeSn, at 1.7 and 2.6 times the measured."}, "notes": ["BoltzTraP2 interpolated the bands from 712 irreducible k-points. The sums over the Fermi surface are at 300 K, without spin–orbit coupling. The plasma frequency is Drude's, unscreened. All electrons are taken to have one mean free path λ, which isn't calculated. Correlations that make electrons heavier are left out."], "values": {"plasma_frequency_eV": 2.77, "rms_fermi_velocity_1e5_m_per_s": 3.14, "resistivity_times_mean_free_path_1e-16_ohm_m2": 21.7, "lowest_plasma_frequency_eV": 2.31, "highest_plasma_frequency_eV": 2.97, "resistivity_times_mean_free_path_along_best_axis_1e-16_ohm_m2": 19.2, "resistivity_times_mean_free_path_along_worst_axis_1e-16_ohm_m2": 29.6}, "structure": {"cell": {"a": 4.827, "c": 16.577}, "sites": [["La", "4e", 0, 0, 0.1711], ["Sc", "4c", 0, 0.5, 0], ["Sb", "4e", 0, 0, 0.3717], ["P", "2a", 0, 0, 0]], "relaxed_in": "r²SCAN+rVV10", "starting_structure": "a calculated one from the Alexandria database"}, "ground_state": {"method": "r²SCAN+rVV10", "program": "dft", "energy_above_hull_meV_per_atom": 109, "magnetic_order": "none"}, "notes_on_the_results": {"notes": ["The plasma frequency is 2.97 eV in the ab plane and 2.31 along c, with a root mean square of 2.77. On their own k-mesh, these sums have 0.82 states per eV and atom at the Fermi level.", "The resistivity times λ is 19.2 × 10⁻¹⁶ Ω m² in the ab plane and 29.6 along c, with a harmonic mean of 21.7."]}, "run_times": {"this_property": ["r²SCAN+rVV10 single point with band energies (7 atoms, 243 k-points, bands at 46 k-points): 8 s on 4 vCPUs (AMD EPYC).", "r²SCAN+rVV10 single point with band energies, 6 runs (7 atoms, 243 k-points): from 7 s (bands at 108 k-points) to 16 s (bands at 320 k-points) on 16 vCPUs (AMD EPYC), summing to 71 s.", "BoltzTraP2, band interpolation and Boltzmann transport, 4 runs (7 atoms, 6 bands): from 3 s (46 irreducible k-points) to 6 s (712 irreducible k-points) on 4 vCPUs (AMD EPYC), summing to 16 s.", "Together these used 21 vCPU-minutes."]}}